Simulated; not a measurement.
{"material": "β-Al₀.₂₅Ga₁.₇₅O₃/β-Al₀.₇₅Ga₁.₂₅O₃ on β-Al₀.₂₅Ga₁.₇₅O₃(001)", "family": "junctions of β-Ga₂O₃'s alloys", "design": {"substrate": "beta-Al0.25Ga1.75O3", "face": "001", "first": "beta-Al0.25Ga1.75O3", "second": "beta-Al0.75Ga1.25O3"}, "junction": "β-Al₀.₂₅Ga₁.₇₅O₃/β-Al₀.₇₅Ga₁.₂₅O₃ on β-Al₀.₂₅Ga₁.₇₅O₃(001)", "structure": "β-gallia", "substrate": "β-Al₀.₂₅Ga₁.₇₅O₃", "face": "(001)", "method": {"program": "dft", "version": "0.2.0 for most permittivities and relaxations of superlattices", "settings": "PAW at 520 eV. Each layer is relaxed in r²SCAN as a strained bulk crystal. Its band edges are those of a dielectric-dependent hybrid, which is PBE0 with its share of exact exchange set once to the inverse of the layer's electronic permittivity in r²SCAN. r²SCAN adds the shifts from a finer k-mesh and from spin–orbit coupling. The potentials at the atoms of an r²SCAN superlattice line up the two layers, whose middles are held while the interfaces relax, and the barriers are the mean of its two interfaces'."}, "check_against_measurements": {"summary": "The barrier for electrons was compared with 10 measured junctions of β-(Al,Ga)₂O₃ on β-Ga₂O₃ (Bhuiyan et al., 2020, 2021 and 2023; Wakabayashi et al., 2018), each a valence offset from photoemission plus measured gaps, with up to 52% Al, which was rounded to eighths. Its mean error was 0.07 eV in a value and 0.12 eV in a change between two junctions, but nine of the ten come from one laboratory and are uncertain by 0.15 to 0.2 eV, and four are on (100), which isn't offered here since its calculated value depends by up to 0.2 eV on where the alloy's cell is cut. The barrier for holes, on which the type of alignment rests, failed its check, and the face's effect, alloys with In or more Al, other substrates and the gaps are unchecked.", "properties": {"barrier for electrons": {"bar": "met", "least_change_taken_as_resolved": "0.2 eV"}}, "failed": {"barrier for holes": "an error in a change of 0.133 eV, against a bar of 0.06 and 0.125 for predicting no change"}}, "warnings": "An alloy is one small ordered cell, the interfaces are undoped, and the atoms don't vibrate. Whether a layer could be grown, or would relax its strain, separate or take another structure, is untested.", "definitions": "The barrier for electrons is the second layer's conduction edge less the first's, and that for holes is the first's valence edge less the second's. Of the four methods, the last is the result, and the only one that the check against measurements speaks of. The substrate only sets the lattice in the plane. Strain is positive under tension, against a lattice that in an alloy is interpolated linearly between calculated ones.", "barriers_from_the_first_layer_into_the_second_eV": {"r²SCAN": {"electrons": 0.406, "holes": -0.061}, "HSE06": {"electrons": 0.384, "holes": -0.049}, "dielectric-dependent hybrid": {"electrons": 0.448, "holes": 0.061}, "that hybrid with spin–orbit coupling": {"electrons": 0.448, "holes": 0.061}}, "calculated_alignment": "between straddling and staggered, as one barrier is under 0.1 eV", "layers": [{"material": "β-Al₀.₂₅Ga₁.₇₅O₃", "is_an_ordered_model_of_an_alloy": true, "strains_along_the_cell_vectors_in_the_plane_percent": [0.0, 0.0], "principal_strains_in_the_plane_percent": [0.0, 0.0], "strain_along_the_growth_percent": -0.02, "mean_bonds_A": {"Al–O": 1.944, "Ga–O": 1.994, "Ga–O in tetrahedra": 1.844}, "electronic_permittivity_r2scan": 3.66, "share_of_exact_exchange": 0.273, "orbitals_of_the_edges_r2scan": {"valence": {"O 2p": 0.985, "Ga 4p": 0.006, "Ga 3d": 0.006}, "conduction": {"O 2s": 0.314, "O 2p": 0.026, "Al 3s": 0.04, "Ga 4s": 0.607, "Ga 4p": 0.013}}, "gap_eV": {"r²SCAN": 3.199, "HSE06": 4.338, "dielectric-dependent hybrid": 5.296, "that hybrid with spin–orbit coupling": 5.297}, "structure_before_relaxing_A": {"symbols": ["O", "O", "O", "O", "O", "O", "O", "O", "O", "O", "O", "O", "Al", "Ga", "Ga", "Ga", "Ga", "Ga", "Ga", "Ga"], "cell": [[12.198, 0.0, 0.0], [0.0, 3.023, 0.0], [-1.383838, 0.0, 5.617047]], "positions": [[1.860448, 0.0, 0.617875], [7.959448, 1.5115, 0.617875], [5.694562, 0.0, 1.443581], [11.793562, 1.5115, 1.443581], [9.483009, 0.0, 2.45465], [3.384009, 1.5115, 2.45465], [1.331153, 0.0, 3.162398], [7.430153, 1.5115, 3.162398], [5.1196, 0.0, 4.173466], [-0.9794, 1.5115, 4.173466], [8.953714, 0.0, 4.999172], [2.854714, 1.5115, 4.999172], [7.616155, 0.0, 1.763753], [1.517155, 1.5115, 1.763753], [3.198007, 0.0, 3.853294], [9.297007, 1.5115, 3.853294], [10.816493, 0.0, 1.151495], [4.717493, 1.5115, 1.151495], [-0.002331, 0.0, 4.465552], [6.096669, 1.5115, 4.465552]]}, "structure_after_relaxing_A": {"symbols": ["O", "O", "O", "O", "O", "O", "O", "O", "O", "O", "O", "O", "Al", "Ga", "Ga", "Ga", "Ga", "Ga", "Ga", "Ga"], "cell": [[12.198, 0.0, 0.0], [0.0, 3.023, 0.0], [-1.392654, 0.0, 5.615972]], "positions": [[1.8468, -0.0, 0.60522], [7.918745, 1.5115, 0.66678], [5.764301, 0.0, 1.457642], [11.782381, 1.5115, 1.432715], [9.418602, -0.0, 2.414952], [3.397301, 1.5115, 2.453494], [1.335237, 0.0, 3.164698], [7.413583, 1.5115, 3.123184], [5.131485, 0.0, 4.188862], [-1.013173, 1.5115, 4.158635], [8.913346, -0.0, 4.986986], [2.871451, 1.5115, 5.023259], [7.596848, -0.0, 1.773062], [1.50402, 1.5115, 1.763857], [3.229262, 0.0, 3.862202], [9.281853, 1.5115, 3.82525], [10.782343, -0.0, 1.141464], [4.758623, 1.5115, 1.17413], [-0.010473, -0.0, 4.452689], [6.130927, 1.5115, 4.490641]]}}, {"material": "β-Al₀.₇₅Ga₁.₂₅O₃", "is_an_ordered_model_of_an_alloy": true, "strains_along_the_cell_vectors_in_the_plane_percent": [0.93, 1.07], "principal_strains_in_the_plane_percent": [0.93, 1.07], "strain_along_the_growth_percent": -0.66, "mean_bonds_A": {"Al–O": 1.946, "Ga–O": 1.997, "Ga–O in tetrahedra": 1.848}, "electronic_permittivity_r2scan": 3.46, "share_of_exact_exchange": 0.289, "orbitals_of_the_edges_r2scan": {"valence": {"O 2p": 0.985, "Ga 3d": 0.011}, "conduction": {"O 2s": 0.307, "O 2p": 0.051, "Al 3s": 0.134, "Ga 4s": 0.498, "Ga 4p": 0.008}}, "gap_eV": {"r²SCAN": 3.544, "HSE06": 4.673, "dielectric-dependent hybrid": 5.806, "that hybrid with spin–orbit coupling": 5.806}, "structure_before_relaxing_A": {"symbols": ["O", "O", "O", "O", "O", "O", "O", "O", "O", "O", "O", "O", "Al", "Al", "Al", "Ga", "Ga", "Ga", "Ga", "Ga"], "cell": [[12.198, 0.0, 0.0], [0.0, 3.023, 0.0], [-1.370238, 0.0, 5.536874]], "positions": [[1.861944, 0.0, 0.609056], [7.960944, 1.5115, 0.609056], [5.698057, 0.0, 1.422977], [11.797057, 1.5115, 1.422977], [9.488952, 0.0, 2.419614], [3.389952, 1.5115, 2.419614], [1.33881, 0.0, 3.11726], [7.43781, 1.5115, 3.11726], [5.129705, 0.0, 4.113897], [-0.969295, 1.5115, 4.113897], [8.965818, 0.0, 4.927818], [2.866818, 1.5115, 4.927818], [7.620425, 0.0, 1.738578], [1.521425, 1.5115, 1.738578], [3.207337, 0.0, 3.798295], [9.306337, 1.5115, 3.798295], [10.819281, 0.0, 1.135059], [4.720281, 1.5115, 1.135059], [0.008481, 0.0, 4.401815], [6.107481, 1.5115, 4.401815]]}, "structure_after_relaxing_A": {"symbols": ["O", "O", "O", "O", "O", "O", "O", "O", "O", "O", "O", "O", "Al", "Al", "Al", "Ga", "Ga", "Ga", "Ga", "Ga"], "cell": [[12.198, 0.0, 0.0], [0.0, 3.023, 0.0], [-1.417355, 0.0, 5.533383]], "positions": [[1.828494, 0.0, 0.662536], [7.874535, 1.5115, 0.625588], [5.727208, 0.0, 1.426603], [11.870607, 1.5115, 1.458036], [9.417502, 0.0, 2.373179], [3.338265, 1.5115, 2.413991], [1.36869, 0.0, 3.121095], [7.391303, 1.5115, 3.083273], [5.017239, 0.0, 4.080245], [-0.999421, 1.5115, 4.10624], [8.93953, 0.0, 4.946254], [2.86525, 1.5115, 4.882761], [7.575294, 0.0, 1.727102], [1.523508, 1.5115, 1.764478], [3.182155, 0.0, 3.777063], [9.277122, 1.5115, 3.789439], [10.853462, 0.0, 1.174566], [4.714555, 1.5115, 1.133474], [0.008525, 0.0, 4.410982], [6.032626, 1.5115, 4.376923]]}}], "superlattice": {"thicknesses_A": {"β-Al₀.₂₅Ga₁.₇₅O₃": 14.0, "β-Al₀.₇₅Ga₁.₂₅O₃": 13.8}, "atoms_held": [1, 4, 7, 10, 13, 16, 19, 21, 23, 25, 26, 28, 31, 34, 37, 39, 41, 44, 46, 48, 51, 53, 54, 56, 58, 60, 63, 66, 69, 72, 75, 78, 80, 82, 85, 88, 91, 93, 95, 98], "structure_before_relaxing_A": {"symbols": ["O", "O", "O", "O", "O", "O", "O", "O", "O", "O", "O", "O", "O", "O", "O", "O", "O", "O", "O", "O", "O", "O", "O", "O", "O", "O", "O", "O", "O", "O", "Al", "Al", "Al", "Ga", "Ga", "Ga", "Ga", "Ga", "Ga", "Ga", "Ga", "Ga", "Ga", "Ga", "Ga", "Ga", "Ga", "Ga", "Ga", "Ga", "O", "O", "O", "O", "O", "O", "O", "O", "O", "O", "O", "O", "O", "O", "O", "O", "O", "O", "O", "O", "O", "O", "O", "O", "O", "O", "O", "O", "O", "O", "Al", "Al", "Al", "Al", "Al", "Al", "Al", "Ga", "Ga", "Ga", "Ga", "Ga", "Ga", "Ga", "Ga", "Ga", "Ga", "Ga", "Ga", "Ga"], "cell": [[12.198, 0.0, 0.0], [0.0, 3.023, 0.0], [5.172978, 0.0, 27.873388]], "positions": [[1.8468, 0.0, 0.60522], [12.652146, 0.0, 6.221192], [11.259492, 0.0, 11.837164], [7.918745, 1.5115, 0.66678], [6.526091, 1.5115, 6.282752], [5.133437, 1.5115, 11.898724], [5.764301, 0.0, 1.457642], [4.371647, 0.0, 7.073614], [2.978993, 0.0, 12.689586], [11.782381, 1.5115, 1.432715], [10.389727, 1.5115, 7.048687], [8.997073, 1.5115, 12.664659], [9.418602, 0.0, 2.414952], [8.025948, 0.0, 8.030924], [6.633294, 0.0, 13.646896], [3.397301, 1.5115, 2.453494], [2.004647, 1.5115, 8.069466], [12.809993, 1.5115, 13.685438], [1.335237, 0.0, 3.164698], [12.140583, 0.0, 8.78067], [7.413583, 1.5115, 3.123184], [6.020929, 1.5115, 8.739156], [5.131485, 0.0, 4.188862], [3.738831, 0.0, 9.804834], [11.184827, 1.5115, 4.158635], [9.792173, 1.5115, 9.774607], [8.913346, 0.0, 4.986986], [7.520692, 0.0, 10.602958], [2.871451, 1.5115, 5.023259], [13.676797, 1.5115, 10.639231], [7.596848, 0.0, 1.773062], [6.204194, 0.0, 7.389034], [4.81154, 0.0, 13.005006], [1.50402, 1.5115, 1.763857], [12.309366, 1.5115, 7.379829], [10.916712, 1.5115, 12.995801], [3.229262, 0.0, 3.862202], [1.836608, 0.0, 9.478174], [9.281853, 1.5115, 3.82525], [7.889199, 1.5115, 9.441222], [10.782343, 0.0, 1.141464], [9.389689, 0.0, 6.757436], [7.997035, 0.0, 12.373408], [4.758623, 1.5115, 1.17413], [3.365969, 1.5115, 6.790102], [14.171315, 1.5115, 12.406074], [12.187527, 0.0, 4.452689], [10.794873, 0.0, 10.068661], [6.130927, 1.5115, 4.490641], [4.738273, 1.5115, 10.106613], [9.836182, 0.0, 17.469158], [8.418827, 0.0, 23.002541], [3.684223, 1.5115, 17.43221], [14.464868, 1.5115, 22.965593], [13.734896, 0.0, 18.233225], [12.317541, 0.0, 23.766608], [7.680295, 1.5115, 18.264658], [6.26294, 1.5115, 23.798041], [5.22719, 0.0, 19.179801], [16.007835, 0.0, 24.713184], [11.345953, 1.5115, 19.220613], [9.928598, 1.5115, 24.753996], [10.793733, 0.0, 14.394334], [9.376378, 0.0, 19.927717], [7.959023, 0.0, 25.4611], [4.618346, 1.5115, 14.356512], [15.398991, 1.5115, 19.889895], [13.981636, 1.5115, 25.423278], [14.442282, 0.0, 15.353484], [13.024927, 0.0, 20.886867], [11.607572, 0.0, 26.42025], [8.425622, 1.5115, 15.379479], [7.008267, 1.5115, 20.912862], [5.590912, 1.5115, 26.446245], [6.166573, 0.0, 16.219493], [4.749218, 0.0, 21.752876], [15.529863, 0.0, 27.286259], [12.290293, 1.5115, 16.156], [10.872938, 1.5115, 21.689383], [9.455583, 1.5115, 27.222766], [15.582982, 0.0, 18.533724], [14.165627, 0.0, 24.067107], [9.531196, 1.5115, 18.5711], [8.113841, 1.5115, 24.104483], [12.607198, 0.0, 15.050302], [11.189843, 0.0, 20.583685], [9.772488, 0.0, 26.117068], [6.504165, 1.5115, 15.062678], [5.08681, 1.5115, 20.596061], [15.867455, 1.5115, 26.129444], [6.66315, 0.0, 17.981188], [5.245795, 0.0, 23.514571], [12.722243, 1.5115, 17.940096], [11.304888, 1.5115, 23.473479], [9.433568, 0.0, 15.684221], [8.016213, 0.0, 21.217604], [6.598858, 0.0, 26.750987], [3.259669, 1.5115, 15.650162], [14.040314, 1.5115, 21.183545], [12.622959, 1.5115, 26.716928]]}, "structure_after_relaxing_A": {"symbols": ["O", "O", "O", "O", "O", "O", "O", "O", "O", "O", "O", "O", "O", "O", "O", "O", "O", "O", "O", "O", "O", "O", "O", "O", "O", "O", "O", "O", "O", "O", "Al", "Al", "Al", "Ga", "Ga", "Ga", "Ga", "Ga", "Ga", "Ga", "Ga", "Ga", "Ga", "Ga", "Ga", "Ga", "Ga", "Ga", "Ga", "Ga", "O", "O", "O", "O", "O", "O", "O", "O", "O", "O", "O", "O", "O", "O", "O", "O", "O", "O", "O", "O", "O", "O", "O", "O", "O", "O", "O", "O", "O", "O", "Al", "Al", "Al", "Al", "Al", "Al", "Al", "Ga", "Ga", "Ga", "Ga", "Ga", "Ga", "Ga", "Ga", "Ga", "Ga", "Ga", "Ga", "Ga"], "cell": [[12.198, 0.0, 0.0], [0.0, 3.023, 0.0], [5.172978, 0.0, 27.873388]], "positions": [[1.874974, 0.0, 0.61951], [12.652146, 0.0, 6.221192], [11.26269, 0.0, 11.838544], [7.888167, 1.5115, 0.652246], [6.526091, 1.5115, 6.282752], [5.132712, 1.5115, 11.895259], [5.747601, -0.0, 1.454292], [4.371647, 0.0, 7.073614], [2.97304, -0.0, 12.6778], [11.796485, 1.5115, 1.449614], [10.389727, 1.5115, 7.048687], [9.004584, 1.5115, 12.664991], [9.410094, -0.0, 2.410544], [8.025948, 0.0, 8.030924], [6.628137, -0.0, 13.642273], [3.403881, 1.5115, 2.453449], [2.004647, 1.5115, 8.069466], [12.807795, 1.5115, 13.702746], [1.339839, 0.0, 3.17138], [12.140583, 0.0, 8.78067], [7.409415, 1.5115, 3.118677], [6.020929, 1.5115, 8.739156], [5.1334, 0.0, 4.19363], [3.738831, 0.0, 9.804834], [11.181831, 1.5115, 4.157899], [9.792173, 1.5115, 9.774607], [8.913346, 0.0, 4.986986], [7.523884, 0.0, 10.604885], [2.871451, 1.5115, 5.023259], [13.671313, 1.5115, 10.637931], [7.580637, -0.0, 1.76507], [6.204194, 0.0, 7.389034], [4.806881, -0.0, 12.997433], [1.515636, 1.5115, 1.775674], [12.309366, 1.5115, 7.379829], [10.92262, 1.5115, 12.997064], [3.235997, 0.0, 3.862841], [1.836608, 0.0, 9.478174], [9.275657, 1.5115, 3.823934], [7.889199, 1.5115, 9.441222], [10.795506, 0.0, 1.165431], [9.389689, 0.0, 6.757436], [7.999984, 0.0, 12.375686], [4.745414, 1.5115, 1.146626], [3.365969, 1.5115, 6.790102], [14.157225, 1.5115, 12.407161], [12.187527, 0.0, 4.452689], [10.795455, 0.0, 10.068813], [6.130927, 1.5115, 4.490641], [4.737102, 1.5115, 10.104315], [9.831472, -0.0, 17.467776], [8.418827, 0.0, 23.002541], [3.688092, 1.5115, 17.434887], [14.464868, 1.5115, 22.965593], [13.734896, 0.0, 18.233225], [12.315147, -0.0, 23.765294], [7.680295, 1.5115, 18.264658], [6.264741, 1.5115, 23.803684], [5.22719, 0.0, 19.179801], [16.005295, -0.0, 24.709652], [11.345953, 1.5115, 19.220613], [9.933674, 1.5115, 24.759865], [10.793891, 0.0, 14.41224], [9.376378, 0.0, 19.927717], [7.965817, 0.0, 25.461206], [4.614175, 1.5115, 14.351168], [15.398991, 1.5115, 19.889895], [13.974457, 1.5115, 25.419881], [14.452931, 0.0, 15.35701], [13.024927, 0.0, 20.886867], [11.621741, 0.0, 26.434565], [8.421711, 1.5115, 15.365143], [7.008267, 1.5115, 20.912862], [5.575774, 1.5115, 26.44634], [6.167984, 0.0, 16.215418], [4.749218, 0.0, 21.752876], [15.496496, -0.0, 27.272015], [12.296199, 1.5115, 16.157462], [10.872938, 1.5115, 21.689383], [9.479558, 1.5115, 27.235125], [15.582982, 0.0, 18.533724], [14.160094, -0.0, 24.066267], [9.531196, 1.5115, 18.5711], [8.120952, 1.5115, 24.105461], [12.618418, 0.0, 15.052437], [11.189843, 0.0, 20.583685], [9.784973, 0.0, 26.129156], [6.501942, 1.5115, 15.054806], [5.08681, 1.5115, 20.596061], [15.853866, 1.5115, 26.122106], [6.662027, -0.0, 17.978809], [5.245795, 0.0, 23.514571], [12.722941, 1.5115, 17.940548], [11.304888, 1.5115, 23.473479], [9.421289, -0.0, 15.684306], [8.016213, 0.0, 21.217604], [6.588438, -0.0, 26.724907], [3.265724, 1.5115, 15.6528], [14.040314, 1.5115, 21.183545], [12.635877, 1.5115, 26.739238]]}}, "run_times": ["r²SCAN relaxation of a strained layer in the DFT code, 2 runs (20 atoms): 27 to 44 s each on 16 vCPUs (AMD EPYC).", "r²SCAN bands and permittivity of a strained layer in the DFT code, 2 runs (20 atoms): 87 to 136 s each on 16 vCPUs (AMD EPYC, Intel Xeon).", "r²SCAN, HSE06, dielectric-dependent hybrid and spin–orbit levels of a strained layer in the DFT code, 2 runs (20 atoms): 87 to 97 s each on 16 vCPUs (AMD EPYC, Intel Xeon).", "r²SCAN relaxation of the superlattice (100 atoms): 62 s on 16 vCPUs (AMD EPYC)."]}